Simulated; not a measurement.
{"series": "H going under TiN(100)", "what_changes": "the coverage", "about": "These values are gathered from the members' own records, and the series may have further members that aren't given here. A pair of members is compared in the methods that have both. The methods disagree on it if two put it in opposite orders, each by more than any stated margin, and it's otherwise too close to tell if one is within that margin. Signs are counted likewise. A percentage is null where the mean size is within the margin. Agreement between methods doesn't show that they're right.", "quantities": [{"quantity": "the shallow state's energy over that on the face, in eV", "methods_and_checks": ["Plane-wave PAW DFT in VASP 6.6.1, with its usual datasets at 450 eV. rev-vdW-DF2 made the structures, from the proposals of the learned potential PET-MAD. RPBE, BEEF-vdW and r²SCAN+rVV10 are single points on those, with all lengths scaled to each one's own lattice. The face is an ideal one, in a small cell with no other defect, and energies are electronic unless they say otherwise. The shallow zone is the first 2 to 3 Å under the face, and the deep one the next as many. The values are for one atom going under, while any others stay on the face. Our check against measurements, mostly quoted ones, had only lone atoms in pure metals, with no halogen and only two on a lattice site. It added the interstitials' zero-point energies. For the deepest H's energy against the enthalpy of solution in the bulk, in 14 cases (H), rev-vdW-DF2 was off by a mean 0.11 eV (24% of their mean size), and by 21% in the changes between them, which met our mark. The first figure is 42% in RPBE, 52% in BEEF-vdW and 23% in r²SCAN+rVV10. For the face's state against the deepest, beside the enthalpy of segregation, in 15 cases (C, S, Si and H), rev-vdW-DF2 was off by a mean 0.29 eV (23% of their mean size), and by 56% in the changes between them, which missed our mark. The first figure is 25% in RPBE, 25% in BEEF-vdW and 30% in r²SCAN+rVV10. Those on a lattice site were off by 0.70 eV (50%) and 0.75 eV (79%), against measurements that we had marked beforehand as weak. For the barriers against measured ones, most of which are of diffusion in the bulk and were set beside the inner hop's, in 15 cases (C, H, N and O), rev-vdW-DF2 was off by a mean 0.24 eV (18% of their mean size), and by 34% in the changes between them, which missed our mark. The first figure is 17% in RPBE, 19% in BEEF-vdW and 19% in r²SCAN+rVV10."], "members": [{"member": "1.4 on each nm²", "note": "The state on the face may be a magnet, as its test with spin gave no usable energy.", "rev-vdW-DF2": 1.74, "RPBE": 1.61, "BEEF-vdW": 1.7, "r²SCAN+rVV10": 2.0}, {"member": "9.8 on each nm²", "note": "The state on the face isn't the lowest that was found. A structure with two guests bonded lies 2.58 eV lower, in rev-vdW-DF2 on the structures' mesh, and such structures weren't sought for themselves. The shallow state isn't the lowest that was found. A structure with two guests bonded lies 0.68 eV lower, in rev-vdW-DF2 on the structures' mesh, and such structures weren't sought for themselves. The top before the shallow state is mainly a motion of other atoms than the one that goes in, so its prefactors are rough.", "rev-vdW-DF2": 0.86, "RPBE": 0.72, "BEEF-vdW": 0.8, "r²SCAN+rVV10": 0.99}], "agreement": {"margin": 0.05, "all methods": {"on_each_member's_sign": {"agree": 2, "disagree": 0}, "on_each_pair's_order": {"agree": 1, "disagree": 0}}, "RPBE against rev-vdW-DF2": {"on_each_member's_sign": {"agree": 2, "disagree": 0}, "on_each_pair's_order": {"agree": 1, "disagree": 0}, "mean_difference": -0.135, "mean_absolute_difference_as_percent_of_the_mean_size": 10.4, "mean_absolute_difference_in_changes_between_members_as_percent_of_their_mean_size": 1.1}, "BEEF-vdW against rev-vdW-DF2": {"on_each_member's_sign": {"agree": 2, "disagree": 0}, "on_each_pair's_order": {"agree": 1, "disagree": 0}, "mean_difference": -0.05, "mean_absolute_difference_as_percent_of_the_mean_size": 3.8, "mean_absolute_difference_in_changes_between_members_as_percent_of_their_mean_size": 2.3}, "r²SCAN+rVV10 against rev-vdW-DF2": {"on_each_member's_sign": {"agree": 2, "disagree": 0}, "on_each_pair's_order": {"agree": 1, "disagree": 0}, "mean_difference": 0.195, "mean_absolute_difference_as_percent_of_the_mean_size": 15.0, "mean_absolute_difference_in_changes_between_members_as_percent_of_their_mean_size": 14.8}}}, {"quantity": "the deep state's energy over that on the face, in eV", "methods_and_checks": ["Plane-wave PAW DFT in VASP 6.6.1, with its usual datasets at 450 eV. rev-vdW-DF2 made the structures, from the proposals of the learned potential PET-MAD. RPBE, BEEF-vdW and r²SCAN+rVV10 are single points on those, with all lengths scaled to each one's own lattice. The face is an ideal one, in a small cell with no other defect, and energies are electronic unless they say otherwise. The shallow zone is the first 2 to 3 Å under the face, and the deep one the next as many. The values are for one atom going under, while any others stay on the face. Our check against measurements, mostly quoted ones, had only lone atoms in pure metals, with no halogen and only two on a lattice site. It added the interstitials' zero-point energies. For the deepest H's energy against the enthalpy of solution in the bulk, in 14 cases (H), rev-vdW-DF2 was off by a mean 0.11 eV (24% of their mean size), and by 21% in the changes between them, which met our mark. The first figure is 42% in RPBE, 52% in BEEF-vdW and 23% in r²SCAN+rVV10. For the face's state against the deepest, beside the enthalpy of segregation, in 15 cases (C, S, Si and H), rev-vdW-DF2 was off by a mean 0.29 eV (23% of their mean size), and by 56% in the changes between them, which missed our mark. The first figure is 25% in RPBE, 25% in BEEF-vdW and 30% in r²SCAN+rVV10. Those on a lattice site were off by 0.70 eV (50%) and 0.75 eV (79%), against measurements that we had marked beforehand as weak. For the barriers against measured ones, most of which are of diffusion in the bulk and were set beside the inner hop's, in 15 cases (C, H, N and O), rev-vdW-DF2 was off by a mean 0.24 eV (18% of their mean size), and by 34% in the changes between them, which missed our mark. The first figure is 17% in RPBE, 19% in BEEF-vdW and 19% in r²SCAN+rVV10."], "members": [{"member": "1.4 on each nm²", "note": "The state on the face may be a magnet, as its test with spin gave no usable energy.", "rev-vdW-DF2": 2.03, "RPBE": 2.03, "BEEF-vdW": 2.1, "r²SCAN+rVV10": 2.25}, {"member": "9.8 on each nm²", "note": "The state on the face isn't the lowest that was found. A structure with two guests bonded lies 2.58 eV lower, in rev-vdW-DF2 on the structures' mesh, and such structures weren't sought for themselves. The shallow state isn't the lowest that was found. A structure with two guests bonded lies 0.68 eV lower, in rev-vdW-DF2 on the structures' mesh, and such structures weren't sought for themselves. The top before the shallow state is mainly a motion of other atoms than the one that goes in, so its prefactors are rough.", "rev-vdW-DF2": 1.91, "RPBE": 1.85, "BEEF-vdW": 1.95, "r²SCAN+rVV10": 2.12}], "agreement": {"margin": 0.05, "all methods": {"on_each_member's_sign": {"agree": 2, "disagree": 0}, "on_each_pair's_order": {"agree": 1, "disagree": 0}}, "RPBE against rev-vdW-DF2": {"on_each_member's_sign": {"agree": 2, "disagree": 0}, "on_each_pair's_order": {"agree": 1, "disagree": 0}, "mean_difference": -0.03, "mean_absolute_difference_as_percent_of_the_mean_size": 1.5, "mean_absolute_difference_in_changes_between_members_as_percent_of_their_mean_size": 50.0}, "BEEF-vdW against rev-vdW-DF2": {"on_each_member's_sign": {"agree": 2, "disagree": 0}, "on_each_pair's_order": {"agree": 1, "disagree": 0}, "mean_difference": 0.055, "mean_absolute_difference_as_percent_of_the_mean_size": 2.8, "mean_absolute_difference_in_changes_between_members_as_percent_of_their_mean_size": 25.0}, "r²SCAN+rVV10 against rev-vdW-DF2": {"on_each_member's_sign": {"agree": 2, "disagree": 0}, "on_each_pair's_order": {"agree": 1, "disagree": 0}, "mean_difference": 0.215, "mean_absolute_difference_as_percent_of_the_mean_size": 10.9, "mean_absolute_difference_in_changes_between_members_as_percent_of_their_mean_size": 8.3}}}]}